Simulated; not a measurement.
{"formula": "Gd3ScO", "space_group": "Pm-3m", "property": "Bader charges", "method": {"name": "r²SCAN, with Bader's analysis of the density", "program": "our DFT code", "known_error": "In our tests on over 100 crystals, our DFT code's and VASP's mean charges of an element differed by 0.01 e in the median, and by about 0.3 e at most, in perchlorates, where our DFT code's match a calculation with all the electrons."}, "notes": ["Sites are numbered by element in the order of the structure's list, and are given only where an element's atoms differ by 0.05 e or more.", "A range is over the atoms of one site, which the magnetic order or its distortion makes unlike.", "A Bader charge is not an oxidation state: in a salt it's usually smaller, and in an alloy it also counts how the atoms share the space.", "Our own script averages the atoms' charges, and gives any maximum of the density on a bond between two like atoms of a non-metal or metalloid to those atoms.", "Electrons between the atoms, as in an electride, count as an atom's unless the density has a maximum there.", "The remaining notes are on the crystal's structure and ground state.", "r²SCAN can give a metal moments that are too large, or that the real one lacks, and can choose the wrong order."], "caution": "The crystal's structure or ground state is in some doubt; see the notes after the results.", "values": {"mean_charges_e": {"Gd": 0.45, "Sc": 0.16, "O": -1.5}, "charges_of_unlike_sites_e": {"Gd": {"from": 0.42, "to": 0.49}}, "mean_basin_volumes_Å3": {"Gd": 27.2, "Sc": 24.8, "O": 12.7}}, "structure": {"cell": {"a": 4.921}, "sites": [["Gd", "3c", 0, 0.5, 0.5], ["Sc", "1a", 0, 0, 0], ["O", "1b", 0.5, 0.5, 0.5]], "relaxed_in": "r²SCAN", "starting_structure": "a calculated one from the Alexandria database"}, "ground_state": {"method": "r²SCAN", "program": "our DFT code", "energy_above_hull_meV_per_atom": 116, "magnetic_order": "antiferromagnetic"}, "notes_on_the_results": {"notes": ["The remaining notes are on the crystal's structure and ground state.", "In its magnetic order, a distortion strains the crystal by up to 0.6% and shifts atoms by up to 0.06 Å, which is averaged out in the structure that is given."]}, "run_times": {"this_property": ["Our DFT code, r²SCAN single point with Bader charges (10 atoms, 432 k-points, spin-polarised): 70 s on 16 vCPUs (AMD EPYC)."]}}